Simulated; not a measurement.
{"formula": "TeO2", "space_group": "P-1", "property": "surface energy and band edges", "of": {"face": "(1 0 0)", "termination": "TeO, with O at 0.32 Å beneath it as cut"}, "method": {"name": "r²SCAN+rVV10 on a slab, with HSE06 for the band edges that are marked so", "program": "dft", "known_error": "In our tests on ten faces, ionisation energies were on average 0.4 eV off in HSE06 and 0.8 in r²SCAN, and up to 1.1 and 1.7 too low (MgO), and seven faces' affinities 0.3 and 0.4 eV off on average, and up to 0.9 and 1.2; the surface energy is untested."}, "notes": ["The band edges are the crystal's own, and leave out the face's states in the gap.", "Layers, chains or molecules can stay where the learned potential left them, with forces under the limit, so the outer atoms' moves are unsure.", "The cut breaks 7.6 Te–O (1.96 to 2.48 Å) bonds per nm², for the two new faces together.", "The slab is bare and stoichiometric. A learned potential (PET-OMat) chose its cut and starting positions, from which r²SCAN+rVV10 relaxed it, with its middle held. A reconstruction may have been missed.", "The values leave out spin–orbit coupling.", "The remaining notes are on the crystal's structure and ground state.", "The gap in r²SCAN+rVV10 is typically 20 to 30% too narrow, by our tests."], "caution": "Some of these results are doubtful; see the notes after them.", "structure": {"cell": {"a": 5.586, "b": 6.968, "c": 7.85, "alpha": 107.04, "beta": 93.3, "gamma": 109.71}, "sites": [["Te", "2i", 0.034, 0.0363, 0.2492], ["Te", "2i", 0.2563, 0.6741, 0.9727], ["Te", "2i", 0.3824, 0.6327, 0.4132], ["O", "2i", 0.0251, 0.3487, 0.8869], ["O", "2i", 0.0905, 0.332, 0.2644], ["O", "2i", 0.2585, 0.0039, 0.0766], ["O", "2i", 0.2809, 0.0891, 0.4495], ["O", "2i", 0.382, 0.5144, 0.629], ["O", "2i", 0.4724, 0.6759, 0.1706]], "relaxed_in": "r²SCAN+rVV10", "starting_structure": "a calculated one from the Materials Project", "slab": {"atoms": 72, "thickness_A": 20.7, "surface_cell": {"a": 6.97, "b": 7.85, "gamma": 107.0}}}, "values": {"surface_energy_J_per_m2": 0.49, "ionisation_energy_eV": 5.88, "electron_affinity_eV": 2.86, "ionisation_energy_hse06_eV": 6.3, "electron_affinity_hse06_eV": 2.54, "gap_at_face_eV": 2.81, "empty_surface_states_below_conduction_bottom_eV": 0.21, "tensile_surface_stress_averaged_over_directions_N_per_m": 0.2, "outer_atoms_move_out_from_slab_middle_A": {"Te": -0.08, "O": 0.2}}, "ground_state": {"method": "r²SCAN+rVV10", "program": "dft", "energy_above_hull_meV_per_atom": 31, "magnetic_order": "none"}, "notes_on_the_results": {"notes": ["Relaxing moves O atoms by up to 2.6 Å, so the values are of a face that has rearranged, and may no longer end as it was cut.", "The remaining notes are on the crystal's structure and ground state.", "The crystal lies 31 meV per atom above another structure of this formula, a measured one (COD 1530871) in space group P4_32_12, whose strongest bonds, judged by their lengths, form a three-dimensional network."]}, "run_times": {"this_property": ["The learned potential PET-OMat, first guess at the structure, which DFT may not use (18 atoms): 9 s on 4 vCPUs (Intel Xeon).", "The learned potential PET-OMat, screening and relaxations of candidate slabs, 3 runs (at most 128 atoms): from 2.3 min (1 face) to 6.0 min (13 faces) on 16 vCPUs (AMD EPYC), summing to 11 min.", "r²SCAN+rVV10 relaxation in a fixed cell, 6 runs (cell with vacuum): from 32 s (72 atoms, 9 k-points, 7 steps) to 2.3 min (90 atoms, 6 k-points, 9 steps) on 16 vCPUs, summing to 6.4 min.", "r²SCAN+rVV10 single point, 12 runs: from 5 s (18 atoms, 54 k-points) to 63 s (90 atoms, 9 k-points, cell with vacuum) on 16 vCPUs, summing to 4.9 min.", "r²SCAN+rVV10 single point with band energies, 3 runs (9 k-points, cell with vacuum): from 53 s (90 atoms, bands at 20 k-points) to 2.1 min (90 atoms, bands at 17 k-points) on 16 vCPUs, summing to 4.0 min.", "r²SCAN+rVV10 single point with band energies, 2 runs (18 atoms, bands at 1 k-point): 8 s (24 k-points) and 9 s (36 k-points) on 4 vCPUs (Intel Xeon).", "HSE06 single point with band energies (18 atoms, 24 k-points, bands at 6 k-points): 24 s on 16 vCPUs (AMD EPYC).", "HSE06 single point, 3 runs (54 atoms, 4 k-points, cell with vacuum): 58 to 92 s each on 16 vCPUs, summing to 3.9 min.", "Together these used 8.2 vCPU-hours.", "These runs were for 3 cuts of its faces together."]}}